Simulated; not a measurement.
{"formula": "Pa2N3H", "space_group": "C2/m", "property": "spin–orbit splittings at the band edges", "method": {"name": "r²SCAN with spin–orbit coupling", "program": "dft", "known_error": "In our tests on 11 semiconductors with no atom heavier than tellurium, r²SCAN's split-off energies were typically 5% under the measured ones (in Carrier and Wei, arXiv:cond-mat/0403409), while its gaps are usually too narrow, and its spin splittings have had only one test against measurement (Sakano et al., arXiv:1205.3005)."}, "notes": ["The bands, and so the gap, were made self-consistent with spin–orbit coupling, with no atom moved.", "The crystal has an inversion, which with time reversal keeps every level twofold, so no band's spins are split.", "Coordinates of k are in the reciprocal axes of the conventional cell.", "The remaining notes are on the crystal's structure and ground state.", "Few compounds of Pa have been made, so a missing competing phase is likelier than usual.", "The gap in r²SCAN is typically 20 to 30% too narrow, by our tests."], "structure": {"cell": {"a": 12.637, "b": 3.814, "c": 6.656, "beta": 99.42}, "sites": [["Pa", "4i", 0.1267, 0, 0.3895], ["Pa", "4i", 0.3663, 0, 0.1333], ["N", "4i", 0.0579, 0, 0.6991], ["N", "4i", 0.1845, 0, 0.0771], ["N", "4i", 0.3187, 0, 0.4519], ["H", "4i", 0.4409, 0, 0.8207]], "relaxed_in": "r²SCAN", "starting_structure": "a calculated one from the Alexandria database"}, "values": {"r²SCAN_gap_without_the_coupling_eV": 1.66, "r²SCAN_gap_with_the_coupling_eV": 1.59, "valence_top_at": "near k = (1, 0.33, 0)", "conduction_bottom_at": "near k = (0.83, 0, 0.42)", "valence_spin_splitting_meV": 0, "valence_spin_splitting_coefficient_α_eV_Å": 0, "conduction_spin_splitting_meV": 0, "conduction_spin_splitting_coefficient_α_eV_Å": 0}, "ground_state": {"method": "r²SCAN", "program": "dft", "energy_above_hull_meV_per_atom": 0, "magnetic_order": "none"}, "notes_on_the_results": {"notes": ["Without the coupling, neither edge is a threefold level that lies clear of the other bands, so no split-off energy is given."]}, "run_times": {"this_property": ["r²SCAN+SOC single point with band energies (12 atoms, 72 k-points, with a search for the band edges over many further k-points): 11 s on 16 vCPUs (AMD EPYC)."]}}